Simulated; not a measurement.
{"material": "amorphous SiO₂/largely crystalline HfO₂ with an oxide layer of 75% Rb and 25% U", "family": "dipole layers between amorphous silica and largely crystalline hafnia", "design": {"dopant": "Rb", "codopant": "U", "share": 25}, "added_cations_1e14_per_cm2": {"Rb": 5.44, "U": 1.81}, "method": "Learned potentials made this structure. NEP89 quenched the two films, and PET-MAD relaxed them, and then, with every mass set to 25 u, melted the middle of the stack at 5000 K, held it at 3200 K for 4.5 ps, cooled it to 1400 K in 9 ps and then to 100 K, and relaxed it. r²SCAN at 500 eV (PAW, Γ point, dipole correction) then relaxed it for up to 12 steps, towards 0.12 eV/Å. Atoms tagged 0 stayed where the potentials put them, and those tagged 2 moved as one body. The undoped stacks' and crystalline oxides' values were calculated beforehand in the DFT code, with the same PAW files. A threshold shift is the vacuum step of a blank, which is the same stack with a layer of HfO₂, less this stack's.", "check_against_measurements": "This method missed its check: for six elements, differences between mean shifts were 0.32 V off, where 0.25 was allowed and predicting no change gives 0.44. That supports a large change's direction, and not its size. The other quantities are unchecked. No measured shift was compared for Rb. No measured shift was compared for U.", "limits": "There is no silicon channel, gate metal or fixed charge, and the layer was put at the interface by hand. The potentials have no explicit long-range electrostatics. PET-MAD's energies favour large dipoles more than r²SCAN's do, so it probably exaggerates differences between layers. The slab's free faces can set its gap. The melt's height is fixed by an assumed volume for each oxide, which the added thickness mostly repeats.", "note": "This is one small glass. Its step scatters from glass to glass by 0.6 to 1.2 V, depending on the layer, so only the mean of many is a prediction. A state's shares are as the DFT code divides it among the atoms, and another division would give other shares.", "zero_of_the_shifts": "The blank only adds HfO₂ to HfO₂, which should shift nothing, yet its vacuum step lies 0.26 ± 0.05 V from that of the stack with no layer, for an unknown cause. So the zero of these shifts is unsure by about that much, and those from the blank were mostly more negative than the measured ones.", "threshold_shift_of_all_cells_V": {"mean": -1.321, "standard_error": 0.109, "cells": 113, "mean_from_the_stack_with_no_layer": -1.048}, "r2SCAN": {"vacuum_step_hafnia_less_silica_eV": 0.583, "slab_gap_eV": 1.402, "highest_filled_state_shares": {"Si": 0.0, "O": 0.95, "Hf": 0.05, "Rb": 0.0, "U": 0.0}, "lowest_empty_state_shares": {"Si": 0.0, "O": 0.09, "Hf": 0.0, "Rb": 0.0, "U": 0.9}, "threshold_shift_V": -2.123, "largest_force_left_eV_per_angstrom": 1.322, "dopants": {"Rb": {"effective_coordination_number": 6.37, "oxygen_bond_angstrom": 2.991, "share_of_its_oxygens_on_Si": 0.68, "share_of_its_oxygens_on_Hf": 0.32}, "U": {"effective_coordination_number": 5.05, "oxygen_bond_angstrom": 2.051, "share_of_its_oxygens_on_Si": 0.3, "share_of_its_oxygens_on_Hf": 0.5}}, "Si_O_Si_bridges": 46, "oxygens_on_one_Si": 6, "O_O_bonds": 0}, "structure_from_the_learned_potentials": {"cell_angstrom": [10.5, 10.5, 30.0], "elements": "Si O Si O O O O Si Si Si O Si Si O O O O O Si O O O Si Si O O Si O O Si Si O Si O O O O O Si O O Si O O O O O Si Si O O O O Si Si O O O O O O Si Si O O O O Si O Si O O O Hf Hf O Hf Hf O Hf Hf O O O O O O O O O Hf Hf Hf O O O O O O O Hf Hf Hf Hf O O O O Hf O O O Hf O O Hf O O O O O Hf O O O O O Hf O O O O Hf O Hf Hf Hf Hf O O O O O Hf Rb O O U O O Rb O U O O O Rb O Rb Rb Rb", "tags": "11111001000011011001110101010110000100111000010100101100000111001011101122211121121121111122211112121112121211111212221211212212111211111211122111111111111111111", "positions_angstrom": [[6.786, 6.751, 9.95], [0.146, 1.013, 12.156], [1.59, 4.298, 10.584], [5.245, 10.109, 11.401], [7.087, 0.431, 9.637], [4.228, 0.771, 6.061], [3.615, 0.023, 8.416], [10.066, 6.423, 10.21], [8.544, 1.323, 6.177], [1.654, 8.799, 6.682], [7.317, 7.693, 6.159], [6.32, 3.353, 6.214], [0.226, 7.651, 12.831], [6.989, 3.386, 10.451], [10.498, 6.438, 8.603], [0.381, 7.439, 11.155], [8.5, 6.526, 10.361], [3.289, 8.769, 6.512], [4.272, 9.977, 7.031], [6.783, 8.348, 10.359], [1.616, 7.593, 13.544], [9.596, 6.691, 13.551], [1.027, 1.058, 5.893], [5.758, 2.932, 9.418], [3.034, 5.487, 8.078], [4.834, 1.919, 10.354], [7.544, 6.204, 6.801], [10.023, 9.136, 12.706], [8.376, 9.32, 8.042], [4.552, 1.068, 11.743], [6.889, 4.392, 11.872], [3.107, 3.1, 7.188], [0.102, 6.146, 7.023], [7.594, 2.522, 5.629], [7.888, 10.376, 5.762], [5.908, 3.853, 13.005], [9.104, 5.886, 6.494], [1.35, 9.315, 8.223], [1.567, 1.444, 11.503], [9.622, 10.439, 10.109], [0.148, 4.982, 10.792], [2.081, 4.222, 7.723], [1.308, 1.248, 7.498], [0.946, 4.78, 6.715], [2.177, 1.953, 5.114], [1.752, 3.056, 11.61], [8.712, 1.345, 7.822], [6.737, 9.865, 10.835], [7.343, 9.203, 6.762], [6.665, 4.953, 6.221], [2.943, 0.783, 12.073], [1.139, 9.95, 5.634], [5.069, 1.457, 13.18], [3.998, 5.554, 9.393], [8.544, 0.18, 8.946], [5.803, 9.532, 7.153], [6.145, 2.661, 7.692], [0.892, 7.412, 6.373], [7.179, 6.339, 8.38], [6.344, 5.791, 11.233], [1.441, 3.65, 9.09], [8.823, 5.322, 14.091], [2.012, 0.276, 8.61], [4.918, 3.121, 5.377], [2.874, 5.316, 10.633], [10.025, 1.533, 5.533], [1.61, 0.882, 9.998], [9.535, 10.337, 11.778], [4.845, 4.214, 9.262], [3.613, 2.255, 5.887], [4.952, 6.822, 9.525], [9.84, 4.296, 14.817], [2.038, 9.678, 23.036], [9.044, 8.007, 24.167], [0.305, 5.57, 22.558], [0.358, 6.356, 20.684], [9.009, 2.627, 21.932], [10.184, 2.89, 16.27], [9.054, 4.581, 23.064], [3.725, 5.905, 18.516], [5.655, 7.939, 20.433], [7.295, 6.762, 24.295], [1.719, 2.937, 16.095], [0.495, 1.526, 17.867], [5.543, 1.614, 23.741], [2.019, 9.96, 19.359], [7.246, 1.104, 21.775], [4.653, 6.053, 16.565], [6.711, 4.36, 17.752], [6.891, 0.951, 17.795], [3.786, 0.279, 23.574], [7.287, 0.278, 23.585], [5.542, 8.015, 24.16], [3.773, 8.841, 20.792], [3.796, 3.615, 21.572], [9.321, 6.518, 18.702], [0.343, 1.166, 21.745], [3.797, 9.201, 24.877], [7.627, 5.753, 15.126], [9.045, 1.611, 23.757], [0.202, 0.511, 19.628], [2.304, 2.695, 18.02], [3.79, 0.288, 19.809], [3.805, 5.573, 22.557], [3.802, 6.156, 20.564], [2.044, 1.615, 23.739], [7.318, 6.39, 20.714], [2.034, 7.108, 22.36], [6.553, 6.206, 16.972], [3.791, 1.094, 21.71], [9.002, 1.73, 20.068], [7.897, 10.173, 11.945], [2.044, 2.671, 21.914], [5.555, 4.587, 23.054], [2.301, 7.287, 18.571], [0.284, 0.277, 23.584], [5.535, 7.107, 22.354], [3.795, 6.76, 24.298], [3.834, 1.32, 17.957], [0.29, 9.197, 24.885], [7.997, 1.937, 13.079], [7.331, 0.404, 19.797], [7.284, 9.2, 24.885], [2.021, 1.997, 19.96], [2.054, 4.585, 23.055], [0.295, 6.756, 24.304], [7.32, 3.655, 21.534], [7.31, 5.571, 22.556], [0.183, 3.783, 21.198], [4.026, 3.882, 18.246], [7.227, 8.226, 16.798], [5.544, 9.68, 23.025], [5.658, 2.725, 17.983], [0.066, 8.991, 20.485], [10.374, 4.882, 19.255], [9.014, 7.632, 20.342], [5.566, 2.701, 21.948], [2.041, 8.01, 24.165], [5.708, 2.012, 19.916], [7.495, 8.977, 20.589], [9.499, 9.43, 15.673], [9.048, 7.104, 22.359], [9.038, 9.674, 23.039], [1.954, 8.049, 20.364], [3.292, 0.403, 15.294], [5.539, 9.861, 19.459], [8.295, 4.669, 12.656], [6.782, 2.174, 14.378], [1.678, 4.665, 18.549], [8.635, 1.712, 15.799], [3.131, 8.232, 11.301], [6.728, 0.096, 15.046], [8.074, 10.156, 16.616], [5.546, 2.552, 15.798], [5.538, 6.927, 18.73], [8.984, 10.081, 18.643], [6.999, 8.117, 13.746], [9.575, 3.93, 17.749], [0.489, 7.198, 16.361], [9.076, 3.791, 8.767], [3.346, 4.722, 14.42]]}, "structure_after_r2SCAN": {"cell_angstrom": [10.5, 10.5, 30.0], "elements": "Si O Si O O O O Si Si Si O Si Si O O O O O Si O O O Si Si O O Si O O Si Si O Si O O O O O Si O O Si O O O O O Si Si O O O O Si Si O O O O O O Si Si O O O O Si O Si O O O Hf Hf O Hf Hf O Hf Hf O O O O O O O O O Hf Hf Hf O O O O O O O Hf Hf Hf Hf O O O O Hf O O O Hf O O Hf O O O O O Hf O O O O O Hf O O O O Hf O Hf Hf Hf Hf O O O O O Hf Rb O O U O O Rb O U O O O Rb O Rb Rb Rb", "tags": "11111001000011011001110101010110000100111000010100101100000111001011101122211121121121111122211112121112121211111212221211212212111211111211122111111111111111111", "positions_angstrom": [[6.749, 6.763, 9.906], [0.282, 1.26, 12.105], [1.643, 4.424, 10.606], [5.288, 10.059, 11.405], [7.085, 0.407, 9.631], [4.228, 0.771, 6.061], [3.615, 0.023, 8.416], [10.039, 6.525, 10.194], [8.544, 1.323, 6.177], [1.654, 8.799, 6.682], [7.317, 7.693, 6.159], [6.32, 3.353, 6.214], [0.244, 7.971, 12.591], [7.084, 3.533, 10.26], [10.498, 6.438, 8.603], [0.268, 7.748, 10.922], [8.471, 6.478, 10.341], [3.289, 8.769, 6.512], [4.272, 9.977, 7.031], [6.703, 8.351, 10.157], [1.659, 7.775, 13.224], [9.592, 6.977, 13.191], [1.027, 1.058, 5.893], [5.799, 2.956, 9.379], [3.034, 5.487, 8.078], [5.007, 1.913, 10.369], [7.544, 6.204, 6.801], [10.198, 9.493, 12.655], [8.376, 9.32, 8.042], [4.712, 1.066, 11.754], [7.008, 4.48, 11.687], [3.107, 3.1, 7.188], [0.102, 6.146, 7.023], [7.594, 2.522, 5.629], [7.888, 10.376, 5.762], [6.102, 3.721, 12.744], [9.104, 5.886, 6.494], [1.35, 9.315, 8.223], [1.698, 1.57, 11.492], [9.603, 10.704, 10.135], [0.234, 5.164, 10.852], [2.081, 4.222, 7.723], [1.308, 1.248, 7.498], [0.946, 4.78, 6.715], [2.177, 1.953, 5.114], [1.945, 3.184, 11.582], [8.712, 1.345, 7.822], [6.776, 9.788, 10.792], [7.343, 9.203, 6.762], [6.665, 4.953, 6.221], [3.101, 0.925, 12.052], [1.139, 9.95, 5.634], [5.332, 1.384, 13.18], [4.009, 5.547, 9.371], [8.544, 0.18, 8.946], [5.803, 9.532, 7.153], [6.145, 2.661, 7.692], [0.892, 7.412, 6.373], [7.179, 6.339, 8.38], [6.295, 5.858, 11.224], [1.456, 3.727, 9.125], [8.962, 5.605, 13.807], [2.012, 0.276, 8.61], [4.918, 3.121, 5.377], [2.918, 5.446, 10.628], [10.025, 1.533, 5.533], [1.723, 0.919, 10.004], [9.458, 10.677, 11.846], [4.774, 4.158, 9.288], [3.613, 2.255, 5.887], [4.974, 6.796, 9.421], [10.069, 4.676, 14.496], [2.468, 10.233, 22.562], [9.474, 8.562, 23.692], [0.735, 6.125, 22.084], [0.798, 6.903, 20.187], [9.431, 3.174, 21.464], [10.561, 3.265, 15.88], [9.484, 5.135, 22.589], [4.111, 6.398, 18.053], [6.14, 8.49, 19.995], [7.725, 7.316, 23.82], [2.059, 3.449, 15.673], [0.9, 1.87, 17.373], [5.973, 2.169, 23.266], [2.506, 10.468, 18.878], [7.671, 1.7, 21.315], [5.126, 6.568, 16.16], [7.117, 4.793, 17.49], [7.5, 1.424, 17.381], [4.216, 0.834, 23.099], [7.717, 0.833, 23.11], [5.972, 8.57, 23.685], [4.248, 9.385, 20.349], [4.232, 4.173, 21.079], [9.701, 6.995, 18.248], [0.801, 1.722, 21.282], [4.227, 9.756, 24.402], [7.797, 6.064, 14.833], [9.475, 2.165, 23.282], [0.693, 0.989, 19.233], [2.736, 3.198, 17.559], [4.273, 0.796, 19.367], [4.235, 6.128, 22.082], [4.072, 6.703, 20.082], [2.474, 2.169, 23.264], [7.76, 6.964, 20.242], [2.464, 7.663, 21.885], [7.011, 6.617, 16.715], [4.208, 1.654, 21.235], [9.464, 2.198, 19.619], [7.965, 9.845, 11.85], [2.483, 3.22, 21.454], [5.985, 5.142, 22.579], [2.766, 7.838, 18.011], [0.714, 0.831, 23.109], [5.965, 7.662, 21.88], [4.225, 7.314, 23.823], [4.253, 1.798, 17.5], [0.72, 9.751, 24.41], [8.339, 1.572, 12.473], [7.783, 0.913, 19.4], [7.714, 9.754, 24.411], [2.407, 2.528, 19.474], [2.484, 5.139, 22.581], [0.725, 7.311, 23.829], [7.747, 4.211, 21.042], [7.74, 6.126, 22.082], [0.61, 4.329, 20.721], [4.439, 4.349, 17.665], [7.797, 8.624, 16.463], [5.974, 10.234, 22.55], [6.084, 3.152, 17.533], [0.596, 9.509, 20.104], [10.799, 5.392, 18.812], [9.486, 8.218, 19.857], [5.998, 3.259, 21.49], [2.471, 8.565, 23.691], [6.101, 2.474, 19.456], [7.932, 9.532, 20.251], [10.29, 9.834, 15.641], [9.478, 7.658, 21.884], [9.468, 10.229, 22.565], [2.455, 8.531, 19.883], [2.898, 0.105, 15.563], [6.013, 10.356, 18.952], [8.394, 4.712, 12.518], [7.222, 2.184, 13.952], [2.113, 5.181, 18.101], [9.109, 1.996, 15.206], [3.041, 8.407, 10.919], [7.274, 0.272, 14.745], [8.695, 10.496, 16.33], [6.212, 2.897, 15.411], [5.931, 7.406, 18.351], [9.435, 10.398, 18.365], [6.518, 8.397, 13.805], [10.012, 4.304, 17.38], [0.823, 7.272, 15.904], [9.25, 3.731, 8.801], [3.794, 4.893, 14.056]]}, "run_times": ["melt and quench of 2 cells with the learned potential PET-MAD, 64 runs (161 atoms): 2,244 to 7,553 s each on 4 vCPUs (AMD EPYC, Intel Xeon).", "r²SCAN relaxation, 122 runs (161 atoms): 326 to 2,683 s each on 16 vCPUs (AMD EPYC, Intel Xeon).", "HSE06 single point, 2 runs (161 atoms): 611 to 837 s each on 16 vCPUs (AMD EPYC)."]}